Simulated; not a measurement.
{"formula": "KSnBr2F", "space_group": "P2_1/m", "property": "effective masses", "method": {"name": "r²SCAN+rVV10 without spin–orbit coupling or phonons, as the bare bands' conductivity masses, averaged over each edge's carriers at 300 K", "program": "The DFT code and BoltzTraP2 26.3.1", "known_error": "In our tests against HSE06 with spin–orbit coupling, r²SCAN's mean masses were 8% off for the electrons of 12 semiconductors and 13% off for the holes of nine, which were mostly too light."}, "notes": ["The layers lie in the ab plane.", "A carrier's mass is the harmonic mean over directions.", "The distance to the next band is the least at one k-point, among the states within 0.1 eV of the edge.", "Spin–orbit coupling on its heavy atoms can change the masses markedly.", "Coordinates of k are in the reciprocal axes of the conventional cell.", "The remaining notes are on the crystal's structure and ground state.", "The gap of a halide in r²SCAN+rVV10 is typically 25 to 35% too narrow, by our tests."], "structure": {"cell": {"a": 7.794, "b": 4.243, "c": 8.568, "beta": 108.78}, "sites": [["K", "2e", 0.1645, 0.25, 0.3963], ["Sn", "2e", 0.6385, 0.25, 0.1692], ["Br", "2e", 0.1194, 0.25, 0.8714], ["Br", "2e", 0.5503, 0.25, 0.7029], ["F", "2e", 0.8172, 0.25, 0.4063]], "relaxed_in": "r²SCAN+rVV10", "starting_structure": "a calculated one from the Alexandria database"}, "values": {"electron_mass_mₑ": 0.61, "electron_masses_by_direction_mₑ": {"along b": 0.3, "at 13° from c": 0.95, "at 13° from the normal to the bc plane": 1.8}, "electron_mass_within_layers_mₑ": 0.5, "electron_density_of_states_mass_mₑ": 0.76, "effective_density_of_conduction_states_at_300_K_per_cm3": 1.7e+19, "conduction_bottom_at": "zone-boundary point k = (0.5, 0, −0.5)", "distance_to_the_next_conduction_band_eV": 0.34, "hole_mass_mₑ": 1.2, "hole_masses_by_direction_mₑ": {"along b": 0.58, "at 8° from [10−1]": 1.6, "at 2° from [101]": 5.6}, "hole_mass_within_layers_mₑ": 0.89, "hole_density_of_states_mass_mₑ": 2.6, "effective_density_of_valence_states_at_300_K_per_cm3": 1e+20, "valence_top_at": "near k = (0.48, 0.21, −0.51)", "distance_to_the_next_valence_band_eV": 0.15}, "ground_state": {"method": "r²SCAN+rVV10", "program": "dft", "energy_above_hull_meV_per_atom": 0, "magnetic_order": "none"}, "run_times": {"this_property": ["r²SCAN+rVV10 single point with band energies, 6 runs (10 atoms, 36 k-points): from 6 s (bands at 49 k-points) to 27 s (bands at 320 k-points) on 16 vCPUs (Intel Xeon), summing to 78 s.", "r²SCAN+rVV10 single point with band energies (10 atoms, 36 k-points, bands at 1 k-point): 5 s on 4 vCPUs (AMD EPYC).", "BoltzTraP2, band interpolation and Boltzmann transport (10 atoms, 4 bands, 617 irreducible k-points): 25 s on 4 vCPUs (AMD EPYC).", "Together these used 23 vCPU-minutes."]}}